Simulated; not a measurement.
{"formula": "NaP2", "space_group": "C2/m", "property": "electric field gradients and quadrupole couplings", "method": {"name": "r²SCAN", "program": "dft", "known_error": "In our tests on 74 crystals, 83 quadrupole couplings of various elements lay typically 10% from the measured ones, and within 25% four times in five, though small ones can be far off."}, "notes": ["The gradients are for atoms at rest. Vzz is the tensor's principal value of largest size. A coupling is the size of eQVzz/h, for the isotope's tabulated quadrupole moment Q (Stone, IAEA, INDC(NDS)-0833, 2021). A site's number counts its element's sites in the structure's order."], "caution": "Some of these results are doubtful; see the notes after them.", "structure": {"cell": {"a": 12.906, "b": 3.334, "c": 6.016, "beta": 99.01}, "sites": [["Na", "4i", 0.1658, 0, 0.2309], ["P", "4i", 0.135, 0, 0.734], ["P", "4i", 0.4781, 0, 0.3132]], "relaxed_in": "r²SCAN", "starting_structure": "a calculated one from the Open Quantum Materials Database"}, "values": {"sites": {"Na": {"Vzz_1e21_V_per_m2": -0.98, "asymmetry": 0.81, "Vzz_axis": "towards a neighbouring P", "isotope": "23Na", "quadrupole_coupling_size_MHz": 2.46, "highest_NQR_line_MHz": 1.36}, "P1": {"Vzz_1e21_V_per_m2": -11.8, "asymmetry": 0.61}, "P2": {"Vzz_1e21_V_per_m2": -7.44, "asymmetry": 0.09}}}, "ground_state": {"method": "r²SCAN", "program": "dft", "energy_above_hull_meV_per_atom": 15, "magnetic_order": "none"}, "notes_on_the_results": {"notes": ["Where the asymmetry is near 1, Vzz's sign and axis say little.", "The remaining notes are on the crystal's structure and ground state.", "At its size, the gap in r²SCAN is typically 20 to 40% too narrow, by our tests, and can be under half the real one."]}, "run_times": {"this_property": ["r²SCAN single point with electric field gradients (6 atoms, 288 k-points): 5 s on 4 vCPUs (AMD EPYC)."]}}